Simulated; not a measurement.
{"formula": "La2ScGe2", "space_group": "Immm", "property": "relaxed structure and formation energy", "method": {"name": "r²SCAN", "program": "dft", "known_error": "On alloys and other crystals with few anions or none in our tests, it missed measured formation enthalpies by 0.05 eV per atom and volumes by 1.5% on average. Its competing phases and elements may have used any of our builds. Put on one zero, their energies agreed within 0.13 meV per atom in nine of ten, but about one magnetic run in fifty ended in another state."}, "notes": ["A learned potential took the relaxation's first steps, and DFT finished it. No distortion of lower symmetry was looked for, except any that an order of spins or orbitals brings, so the crystal may be unstable against one.", "The hull is built from a list of measured and predicted phases of these elements, in the same method. Most of those were relaxed by a learned potential and then loosely by DFT, which in a few left the potential's cell as it was.", "In our tests the cohesive energies of 22 transition metals missed by 0.4 eV per atom on average, and a compound carries its elements' errors in proportion.", "The states at the Fermi level are averaged over about 0.1 eV.", "The formation energy is relative to double hcp La, hcp Sc (ferromagnetic in r²SCAN, unlike the real metal; the moments lower that metal by about 40 meV per Sc atom) and diamond Ge.", "r²SCAN can give a metal moments that are too large, or that the real one lacks, and can choose the wrong order."], "caution": "Some of these results are doubtful; see the notes after them.", "structure": {"cell": {"a": 4.34, "b": 6.31, "c": 9.694}, "sites": [["La", "4i", 0, 0, 0.2983], ["Sc", "2b", 0, 0.5, 0.5], ["Ge", "4g", 0, 0.2786, 0]], "relaxed_in": "r²SCAN", "before_relaxation": {"source": "a calculated one from the Alexandria database", "space_group": "Immm", "cell": {"a": 4.36, "b": 6.306, "c": 9.608}, "sites": [["La", "4i", 0, 0, 0.2984], ["Sc", "2b", 0, 0.5, 0.5], ["Ge", "4g", 0, 0.2795, 0]]}}, "values": {"formation_energy_eV_per_atom": -0.869, "energy_above_hull_meV_per_atom": 68, "cohesive_energy_eV_per_atom": 4.8, "band_gap_eV": 0.0, "states_at_fermi_level_per_eV_per_atom": 0.43, "unenhanced_sommerfeld_coefficient_mJ_per_K2_per_mol_of_atoms": 1.02, "density_g_per_cm3": 5.85, "volume_Å3_per_atom": 26.55, "magnetic_order": "antiferromagnetic", "kind_of_order_is_decided_in_this_method": true, "net_moment_μB_per_formula_unit": 0.0, "dimensions_of_bonding": 3, "is_polar": false, "nearest_neighbours_Å": {"Sc–Ge": 2.79, "La–Ge": 3.24}, "neighbours": {"La": "6 Ge (4 at 3.24 and 2 at 3.38 Å), 4 Sc (2 at 3.62 and 2 at 3.71 Å) and 5 La (1 at 3.91 and 4 at 3.94 Å)", "Sc": "4 Ge at 2.79 Å and 8 La (4 at 3.62 and 4 at 3.71 Å)", "Ge": "2 Sc at 2.79 Å, 1 Ge at 2.79 Å and 6 La (4 at 3.24 and 2 at 3.38 Å)"}, "lowest_mixture_of_other_formulas": [{"formula": "La4Ge3", "space_group": "I-43d", "share_of_atoms": 0.6, "formation_energy_eV_per_atom": -0.974, "structure_is_by_analogy": true}, {"formula": "Sc5Ge3", "space_group": "P6_3/mcm", "share_of_atoms": 0.229, "formation_energy_eV_per_atom": -0.919, "structure_is_from": "the Materials Project"}, {"formula": "LaScGe", "space_group": "I4/mmm", "share_of_atoms": 0.171, "formation_energy_eV_per_atom": -0.832, "structure_is_from": "the Materials Project"}], "energy_above_that_mixture_meV_per_atom": 68}, "notes_on_the_results": {"notes": ["Another structure of this formula, one from Alexandria in space group P4/mbm, lies 7 meV per atom below the crystal. That structure has a formation energy of −0.875 eV per atom and 26.2 Å³ per atom, and is listed with 10 atoms in its primitive cell. On its own mesh of k-points, that structure's gap is zero in r²SCAN.", "In its magnetic order, a distortion shifts atoms by up to 0.01 Å, which is averaged out in the structure that is given."]}, "run_times": {"relaxation_and_ground_state": ["The learned potential PET-MAD, first guess at the structure, which DFT may not use (5 atoms): 12 s on 4 vCPUs (AMD EPYC).", "r²SCAN single point, 9 runs: from 8 s (5 atoms, 256 k-points, light settings) to 41 s (5 atoms, 675 k-points, spin-polarised) on 4 vCPUs (AMD EPYC), summing to 3.5 min.", "r²SCAN single point, 9 runs (spin-polarised): from 9 s (10 atoms, 128 k-points, light settings) to 24 s (10 atoms, 384 k-points) on 16 vCPUs (AMD EPYC), summing to 2.1 min.", "r²SCAN relaxation, 3 runs (spin-polarised): from 14 s (5 atoms, 288 k-points, 6 steps) to 48 s (10 atoms, 384 k-points, 5 steps) on 16 vCPUs (AMD EPYC), summing to 91 s.", "r²SCAN single point with band energies (10 atoms, 384 k-points, bands at 278 k-points, spin-polarised): 55 s on 16 vCPUs (AMD EPYC).", "Together these used 87 vCPU-minutes."]}}